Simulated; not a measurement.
{"material": "amorphous Sb₁₆Ge₁₄Se₅₃Te₁₇", "family": "selector and phase-change alloys", "design": {"base": "Se", "second": "Ge", "second_percent": 14, "third": "Te", "third_percent": 17, "fourth": "Sb", "fourth_percent": 16}, "nominal_atomic_percent": {"Ge": 14.0, "Sb": 16.0, "Se": 53.0, "Te": 17.0}, "method": "One cell of this glass, which learned potentials quenched from the melt and DFT then relaxed. One cell's values scatter about the glass's. The melts were cooled under a load, which was chosen to bring six trial glasses near their measured densities. So fast a quench leaves more disorder than a real glass has, and the composition may really crystallise or unmix. VASP then calculated the cells in r²SCAN+rVV10 at one k-point, without spin. A cell counts as relaxed if no force is over 0.15 eV/Å. A learned potential proposes how the ions follow a strain or a field, and directions in which it slides are pinned. That can leave one cell's modulus a fifth too high. The moduli are Voigt's averages, an upper bound. Neighbours are counted within 0.4 Å of the sum of their covalent radii but not across four-membered rings, and their means are over the atoms. The mean bond length averages each kind of bond's median. The formation energy is from the elements' crystals and molecules, whose runs had their own cutoff and k-meshes, with no correction. The electrons' responses are plain r²SCAN's. The spectrum is of independent electrons on a finer mesh, with the empty bands raised by HSE06's shift. Tauc's line is fitted where α is 100,000 to 400,000 per cm. The index is at 1550 nm, from that spectrum alone. The index leaves out the defects' absorption, below the Tauc gap or under 0.25 eV in r²SCAN. A nearly gapless cell's index can be a fifth from the others'.", "check_against_measurements": {"summary": "Against measurements on chalcogenide films and glasses, this method's mean error, and its root-mean-square error in a change, were: density 3% low and 4% (32 cases, and 1 with no value); Young's modulus 14% low and 20% (32 cases); index 7% high and 11% (18 cases); dielectric constant κ 4% high and 24% (8 cases, and 2 with no value); Tauc gap 22% low and 29% (27 cases). Over amorphous materials of all sorts, they were 1% high and 2% for 50 bond lengths, and 1% high and 13% for 53 coordination numbers. Between like materials the Tauc gap did no better than predicting no change. There were too few cases to judge dielectric constant κ. No formation energy or thermal conductivity was compared.", "properties": {"density": {"bar": "met", "least_change_taken_as_resolved": "10%"}, "Young's modulus": {"bar": "missed, with an error in a change of 20%, against a bar of 13% and 44% for predicting no change", "least_change_taken_as_resolved": "22%"}, "refractive index": {"bar": "missed, with an error in a change of 11%, against a bar of 3.5% and 22% for predicting no change", "least_change_taken_as_resolved": "13%"}, "mean bond length": {"bar": "missed, with an error in a change of 2.7% among films, against a bar of 2% and 22% for predicting no change", "least_change_taken_as_resolved": "4%"}, "mean coordination number": {"bar": "missed, with an error in a change of 13% (15% among films), against a bar of 10% and 69% for predicting no change", "least_change_taken_as_resolved": "17%"}}, "failed": {"Tauc gap, between like materials": "an error in a change of 29%, against a bar of 9% and 24% for predicting no change"}}, "atoms_in_the_cell": {"Ge": 14, "Sb": 16, "Se": 53, "Te": 17}, "density_g_per_cm3": 4.932, "youngs_modulus_gpa": 19.785, "mean_coordination": 2.5, "mean_bond_length_angstrom": 2.55, "formation_energy_ev_per_atom": -0.137, "static_dielectric_constant": 20.772, "refractive_index": 3.179, "tauc_gap_ev": 1.047, "bulk_modulus_gpa": 15.946, "shear_modulus_gpa": 7.649, "electronic_dielectric_constant": 9.763, "hse06_gap_between_levels_at_gamma_ev": 1.063, "failures": [], "structure_from_the_learned_potential": {"cubic_cell_side_angstrom": 14.655, "positions_angstrom": {"Ge": [[3.26, 10.821, 6.884], [13.597, 4.097, 13.366], [2.989, 1.387, 2.349], [3.789, 4.841, 2.837], [12.117, 2.6, 5.44], [0.592, 13.344, 1.209], [5.561, 5.047, 9.491], [1.952, 13.504, 7.565], [0.898, 1.812, 14.075], [8.306, 10.86, 7.001], [5.731, 9.012, 12.81], [6.532, 2.09, 9.057], [12.219, 5.327, 3.955], [11.598, 5.39, 10.612]], "Sb": [[9.125, 4.634, 2.121], [14.259, 8.88, 10.812], [7.385, 11.597, 14.61], [13.786, 10.903, 3.314], [6.59, 14.012, 6.197], [1.118, 8.07, 5.994], [12.449, 0.18, 11.856], [9.444, 13.66, 9.362], [2.669, 6.413, 11.905], [2.799, 13.08, 4.085], [8.779, 10.493, 3.21], [13.312, 6.096, 7.42], [7.809, 6.822, 7.027], [3.431, 11.411, 12.249], [8.845, 0.977, 12.747], [6.565, 6.745, 0.931]], "Se": [[13.889, 5.534, 10.021], [5.222, 6.698, 12.506], [11.622, 5.169, 1.661], [5.041, 0.25, 9.272], [4.216, 10.049, 14.332], [5.734, 3.728, 7.501], [8.29, 0.98, 7.805], [3.378, 8.545, 7.28], [13.953, 8.653, 7.829], [10.965, 0.132, 13.975], [8.037, 13.476, 11.542], [11.691, 0.44, 4.532], [4.759, 11.582, 5.182], [8.304, 7.013, 2.914], [4.08, 6.421, 4.593], [9.737, 11.73, 1.128], [6.413, 7.234, 9.175], [12.679, 7.445, 4.717], [6.419, 10.905, 2.286], [8.67, 12.541, 5.228], [10.266, 10.277, 8.073], [1.973, 11.538, 1.655], [6.93, 12.157, 8.357], [0.8, 0.505, 2.782], [11.422, 3.834, 12.426], [10.705, 1.191, 10.21], [3.071, 2.423, 0.212], [13.768, 2.741, 0.658], [0.655, 14.126, 13.619], [5.462, 10.406, 10.932], [0.649, 3.035, 12.048], [3.2, 4.957, 9.829], [2.081, 5.509, 1.276], [13.869, 3.616, 4.203], [3.135, 2.968, 4.117], [7.924, 9.112, 13.683], [3.151, 0.281, 6.157], [0.429, 0.152, 8.772], [4.559, 14.319, 2.58], [5.73, 4.308, 1.608], [2.201, 8.708, 10.735], [7.179, 9.081, 5.877], [12.993, 12.776, 1.669], [10.239, 4.751, 8.843], [1.163, 5.635, 6.742], [3.305, 12.103, 8.915], [0.043, 9.922, 13.437], [12.538, 8.998, 2.016], [10.385, 4.227, 5.109], [12.805, 2.764, 7.695], [11.775, 11.27, 4.985], [1.045, 11.651, 6.277], [10.76, 7.577, 11.318]], "Te": [[11.348, 7.257, 13.826], [12.368, 10.154, 14.294], [4.103, 8.42, 3.016], [12.537, 13.321, 6.252], [8.97, 0.624, 2.555], [6.957, 3.541, 11.149], [11.826, 12.113, 11.265], [10.286, 7.555, 8.187], [8.473, 5.275, 14.062], [1.594, 7.929, 2.019], [7.182, 0.351, 0.401], [0.5, 2.0, 6.936], [14.132, 6.643, 13.711], [4.574, 13.816, 13.276], [7.385, 1.727, 4.423], [14.133, 11.616, 9.841], [3.566, 0.713, 11.27]]}}, "structure_relaxed_by_dft": {"cubic_cell_side_angstrom": 14.64, "positions_angstrom": {"Ge": [[3.254, 10.728, 6.895], [13.547, 4.088, 13.352], [3.005, 1.335, 2.33], [3.762, 4.845, 2.846], [12.142, 2.555, 5.687], [0.622, 13.286, 1.134], [5.557, 5.085, 9.528], [1.872, 13.4, 7.566], [0.919, 1.81, 14.052], [8.24, 10.977, 6.966], [5.692, 9.043, 12.712], [6.499, 2.098, 9.001], [12.304, 5.128, 3.909], [11.528, 5.44, 10.605]], "Sb": [[9.119, 4.386, 2.195], [14.205, 8.828, 10.622], [7.453, 11.51, 0.008], [13.766, 10.919, 3.328], [6.682, 14.055, 6.186], [1.263, 7.837, 5.953], [12.461, 0.173, 11.824], [9.428, 13.694, 9.319], [2.642, 6.487, 11.961], [2.787, 12.99, 4.081], [8.71, 10.011, 3.196], [13.331, 5.979, 7.426], [7.775, 6.893, 7.07], [3.393, 11.477, 12.223], [8.87, 1.052, 12.65], [6.623, 6.877, 0.907]], "Se": [[13.848, 5.588, 10.069], [5.213, 6.717, 12.49], [11.584, 5.006, 1.645], [4.876, 0.361, 9.259], [4.227, 10.063, 14.271], [5.686, 3.802, 7.505], [8.305, 1.094, 7.741], [3.469, 8.457, 7.312], [13.999, 8.587, 7.71], [10.893, 14.633, 13.907], [7.916, 13.605, 11.42], [11.057, 0.482, 5.323], [4.717, 11.522, 5.177], [8.467, 7.384, 2.743], [3.962, 6.429, 4.62], [9.764, 11.382, 1.188], [6.441, 7.269, 9.254], [12.861, 7.26, 4.635], [6.393, 10.769, 2.278], [8.63, 12.63, 5.217], [10.197, 10.362, 8.052], [2.006, 11.49, 1.547], [6.852, 12.275, 8.339], [0.791, 0.474, 2.701], [11.373, 3.851, 12.408], [10.7, 1.216, 10.207], [3.117, 2.38, 0.19], [13.751, 2.723, 0.654], [0.694, 14.112, 13.54], [5.372, 10.418, 10.841], [0.637, 3.068, 12.035], [3.217, 4.964, 9.93], [2.163, 5.499, 1.158], [13.877, 3.355, 4.276], [3.135, 2.927, 4.087], [7.925, 9.129, 13.502], [3.063, 0.195, 6.156], [0.266, 14.619, 8.769], [4.595, 14.265, 2.64], [5.784, 4.468, 1.677], [2.184, 8.736, 10.689], [7.068, 9.146, 5.964], [12.979, 12.724, 1.59], [10.253, 4.808, 8.779], [1.205, 5.457, 6.893], [3.267, 12.032, 8.917], [0.049, 9.983, 13.269], [12.672, 8.903, 2.032], [10.461, 4.202, 5.177], [12.983, 2.938, 7.915], [11.76, 11.261, 4.971], [1.022, 11.502, 6.295], [10.69, 7.639, 11.22]], "Te": [[11.306, 7.324, 13.812], [12.437, 10.17, 14.307], [4.112, 8.372, 2.946], [12.571, 13.23, 6.352], [9.129, 1.34, 2.254], [6.988, 3.52, 11.104], [11.744, 12.12, 11.245], [10.275, 7.664, 8.153], [8.468, 5.157, 14.153], [1.609, 7.877, 1.94], [7.195, 0.487, 0.329], [0.66, 2.093, 7.235], [14.024, 6.635, 13.731], [4.673, 13.788, 13.292], [7.4, 1.813, 4.295], [13.848, 11.53, 9.563], [3.663, 0.858, 11.407]]}}, "run_times": ["melt and quench on a learned NEP in LAMMPS, and an anneal on PET-MAD-S 1.6, 6 runs (100 atoms): 1,089 to 1,115 s each on 4 vCPUs (AMD EPYC).", "r²SCAN+rVV10 relaxation in VASP, 6 runs (100 atoms): 415 to 1,372 s each on 16 vCPUs (AMD EPYC, Intel Xeon).", "r²SCAN response to a field in VASP, 4 runs (100 atoms): 1,643 to 2,824 s each on 16 vCPUs (AMD EPYC, Intel Xeon).", "r²SCAN+rVV10 force constants in VASP, 4 runs (100 atoms): 646 to 887 s each on 16 vCPUs (AMD EPYC).", "r²SCAN+rVV10 elastic constants in VASP, 6 runs (100 atoms): 925 to 1,390 s each on 16 vCPUs (AMD EPYC, Intel Xeon).", "HSE06 levels in VASP, 4 runs (100 atoms): 171 to 228 s each on 16 vCPUs (AMD EPYC, Intel Xeon).", "r²SCAN optical spectrum in VASP, 4 runs (100 atoms): 361 to 761 s each on 16 vCPUs (AMD EPYC)."]}